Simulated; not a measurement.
{"formula": "La2Ga4O9", "space_group": "Pbam", "property": "electric field gradients and quadrupole couplings", "method": {"name": "r²SCAN", "program": "dft", "known_error": "In our tests on 74 crystals, 83 quadrupole couplings of various elements lay typically 10% from the measured ones, and within 25% four times in five, though small ones can be far off."}, "notes": ["The gradients are for atoms at rest. Vzz is the tensor's principal value of largest size. A coupling is the size of eQVzz/h, for the isotope's tabulated quadrupole moment Q (Stone, IAEA, INDC(NDS)-0833, 2021). A site's number counts its element's sites in the structure's order.", "The remaining notes are on the crystal's structure and ground state.", "The gap in r²SCAN is typically 20 to 30% too narrow, by our tests."], "caution": "Some of these results are doubtful; see the notes after them.", "structure": {"cell": {"a": 7.746, "b": 8.692, "c": 5.875}, "sites": [["La", "4g", 0.152, 0.318, 0], ["Ga", "4e", 0, 0, 0.256], ["Ga", "4h", 0.1404, 0.6656, 0.5], ["O", "2d", 0, 0.5, 0.5], ["O", "4g", 0.1615, 0.0493, 0], ["O", "4h", 0.1449, 0.0744, 0.5], ["O", "8i", 0.1021, 0.7796, 0.24]], "relaxed_in": "r²SCAN", "starting_structure": "a calculated one from the Alexandria database"}, "values": {"sites": {"La": {"Vzz_1e21_V_per_m2": -32.1, "asymmetry": 0.02, "isotope": "139La", "quadrupole_coupling_size_MHz": 160, "highest_NQR_line_MHz": 34.3}, "Ga1": {"Vzz_1e21_V_per_m2": 5.01, "asymmetry": 0.41, "Vzz_axis": "towards a neighbouring O", "isotope": "69Ga", "quadrupole_coupling_size_MHz": 20.7, "highest_NQR_line_MHz": 10.6}, "Ga2": {"Vzz_1e21_V_per_m2": -2.02, "asymmetry": 0.61, "Vzz_axis": "at 44° to its shortest bond (to O)", "isotope": "69Ga", "quadrupole_coupling_size_MHz": 8.34, "highest_NQR_line_MHz": 4.43}, "O1": {"Vzz_1e21_V_per_m2": 8.3, "asymmetry": 0.61, "isotope": "17O", "quadrupole_coupling_size_MHz": 5.14, "highest_NQR_line_MHz": 1.45}, "O2": {"Vzz_1e21_V_per_m2": -3.8, "asymmetry": 0.98, "isotope": "17O", "quadrupole_coupling_size_MHz": 2.35, "highest_NQR_line_MHz": 0.625}, "O3": {"Vzz_1e21_V_per_m2": -9.09, "asymmetry": 0.5, "isotope": "17O", "quadrupole_coupling_size_MHz": 5.63, "highest_NQR_line_MHz": 1.62}, "O4": {"Vzz_1e21_V_per_m2": 5.82, "asymmetry": 0.29, "isotope": "17O", "quadrupole_coupling_size_MHz": 3.6, "highest_NQR_line_MHz": 1.06}}}, "ground_state": {"method": "r²SCAN", "program": "dft", "energy_above_hull_meV_per_atom": 93, "magnetic_order": "none"}, "notes_on_the_results": {"notes": ["By Löwdin's projections, Ga1's p orbital along the axis of Vzz holds 0.44 electrons, and the two across it 0.43 each on average; Ga2's p orbital along the axis of Vzz holds 0.43 electrons, and the two across it 0.44 each on average. These counts move charge from anions to cations, so they compare only between sites with like neighbours, and to about 0.03 electron. In our tests an imbalance of under 0.2 electron followed the gradient poorly.", "Where the asymmetry is near 1, Vzz's sign and axis say little."]}, "run_times": {"this_property": ["r²SCAN single point with electric field gradients (30 atoms, 120 k-points): 18 s on 16 vCPUs (AMD EPYC).", "r²SCAN single point (30 atoms, 120 k-points): 20 s on 16 vCPUs (AMD EPYC).", "Together these used 10 vCPU-minutes."]}}